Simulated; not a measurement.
{"material": "amorphous Ti₀.₉Y₀.₁O₁.₉₅ on 4H-SiC", "family": "amorphous insulators on GaN and silicon carbide", "design": {"channel": "4H-SiC", "host": "Ti", "guest": "Y", "share": 0.1, "nitrogen": 0}, "what": "one periodic stack of amorphous Ti₀.₉Y₀.₁O₁.₉₅ and 4H-SiC(0001), with two interfaces", "formula": "Ti32Y4C120H24O82Si120", "method": "Quenched from the melt with the learned potential PET-MAD, and partly relaxed in r²SCAN with the channel's inner planes held. The barriers use this stack's line-up, HSE06 edges for the channel, and dielectric-dependent PBE0 edges for the vibrating glass. The channel is two mirrored halves, whose backs are capped with hydrogen and face each other across a gap.", "check_against_measurements": {"summary": "Barriers for holes were compared with 18 photoemission values from three groups, mostly of simple oxides on GaN. A change of insulator within one group's values was 0.63 eV off, against 1.03 eV for predicting no change, but among the metal oxides alone it was hardly better than predicting no change. Barriers for electrons failed the same check (1.6 eV off, no better than no change), and oxynitrides, the interface's own dipole and the other properties are unchecked.", "properties": {"barrier for holes": {"bar": "missed, with an error in a change of 0.63 eV, where 0.5 was allowed and predicting no change gives 1.03", "least_change_taken_as_resolved": "0.65 eV"}}, "failed": {"barrier for electrons": "an error in a change of 1.63 eV, against a bar of 0.50 and 1.60 for predicting no change"}}, "known_limit": "Against 12 measured cases on GaN and SiC, ten of this method's conduction edges were within about 0.8 eV, as often high as low. MgO's was about 3 eV too low, and that of an oxide of Al and Ti 1.5 eV too high. So a change in the barrier for electrons between insulators was no better than predicting none.", "caveats": ["By our own rule, a cell is partly crystallised if its cations' strongest Bragg peak is over half a perfect crystal's. Glassy ones have 0.15 to 0.4 of it, and some lie between.", "The hybrid's gaps of these glasses can miss those of real films by about 2 eV either way. Silica's is 9.9 eV against a measured 8.9 (Afanas'ev and Stesmans, 2000), and MgO's barriers on GaN are 2.3 eV for holes and 0.1 for electrons, against a measured 1.2 and 2.8 (Supardan and colleagues, 2019)."], "quench_ps": 13.8, "partly_crystallised": false, "strongest_bragg_peak_of_the_cations": 0.263, "barriers_ev": {"electrons": -0.276, "holes": 1.798}, "r2scan_gap_at_one_k_point_ev": 2.0, "largest_force_left_ev_angstrom": 0.111, "structure_from_learned_potential": {"lattice_angstrom": [[9.228, 5.328, 0.0], [-9.228, 5.328, 0.0], [0.0, 0.0, 45.061]], "sites_fractional": [["Si", 0.0004, 0.5117, 0.6109], ["Si", 0.1676, 0.848, 0.6081], ["Si", 0.9944, 0.0041, 0.6079], ["Si", 0.1668, 0.337, 0.6105], ["Si", 0.3334, 0.6758, 0.609], ["Si", 0.3344, 0.1728, 0.6067], ["Si", 0.5019, 0.5092, 0.6087], ["Si", 0.6656, 0.8384, 0.6066], ["Si", 0.498, 0.0042, 0.607], ["Si", 0.665, 0.3361, 0.6074], ["Si", 0.8314, 0.6726, 0.6085], ["Si", 0.8289, 0.1706, 0.6079], ["C", 0.1669, 0.676, 0.5953], ["C", 0.3342, 0.0066, 0.593], ["C", 0.1645, 0.1705, 0.5948], ["C", 0.3317, 0.5052, 0.5959], ["C", 0.499, 0.8378, 0.5937], ["C", 0.5002, 0.3411, 0.5942], ["C", 0.6671, 0.6722, 0.5935], ["C", 0.8311, 0.0058, 0.5932], ["C", 0.6646, 0.1699, 0.5932], ["C", 0.8324, 0.5054, 0.595], ["C", 0.9971, 0.8381, 0.5942], ["C", 0.9999, 0.3401, 0.5967], ["Si", 0.1666, 0.6682, 0.553], ["Si", 0.3334, 0.0007, 0.5518], ["Si", 0.166, 0.1674, 0.5526], ["Si", 0.3327, 0.5007, 0.5531], ["Si", 0.4996, 0.8339, 0.5521], ["Si", 0.5003, 0.335, 0.5523], ["Si", 0.6669, 0.6673, 0.5521], ["Si", 0.8329, 0.001, 0.5519], ["Si", 0.6664, 0.1669, 0.5519], ["Si", 0.8335, 0.5012, 0.5528], ["Si", 0.9992, 0.8338, 0.5524], ["Si", 0.0002, 0.3349, 0.5534], ["C", 0.1667, 0.5, 0.5384], ["C", 0.3333, 0.8333, 0.5384], ["C", 0.1667, 1.0, 0.5384], ["C", 0.3333, 0.3333, 0.5384], ["C", 0.5, 0.6667, 0.5384], ["C", 0.5, 0.1667, 0.5384], ["C", 0.6667, 0.5, 0.5384], ["C", 0.8333, 0.8333, 0.5384], ["C", 0.6667, 1.0, 0.5384], ["C", 0.8333, 0.3333, 0.5384], ["C", 0.0, 0.6667, 0.5384], ["C", 0.0, 0.1667, 0.5384], ["Si", 0.1667, 0.5, 0.4964], ["Si", 0.3333, 0.8333, 0.4964], ["Si", 0.1667, 1.0, 0.4964], ["Si", 0.3333, 0.3333, 0.4964], ["Si", 0.5, 0.6667, 0.4964], ["Si", 0.5, 0.1667, 0.4964], ["Si", 0.6667, 0.5, 0.4964], ["Si", 0.8333, 0.8333, 0.4964], ["Si", 0.6667, 1.0, 0.4964], ["Si", 0.8333, 0.3333, 0.4964], ["Si", 0.0, 0.6667, 0.4964], ["Si", 0.0, 0.1667, 0.4964], ["C", 0.1667, 0.6667, 0.4824], ["C", 0.3333, 0.0, 0.4824], ["C", 0.1667, 0.1667, 0.4824], ["C", 0.3333, 0.5, 0.4824], ["C", 0.5, 0.8333, 0.4824], ["C", 0.5, 0.3333, 0.4824], ["C", 0.6667, 0.6667, 0.4824], ["C", 0.8333, 0.0, 0.4824], ["C", 0.6667, 0.1667, 0.4824], ["C", 0.8333, 0.5, 0.4824], ["C", 0.0, 0.8333, 0.4824], ["C", 0.0, 0.3333, 0.4824], ["Si", 0.1667, 0.6667, 0.4405], ["Si", 0.3333, 0.0, 0.4405], ["Si", 0.1667, 0.1667, 0.4405], ["Si", 0.3333, 0.5, 0.4405], ["Si", 0.5, 0.8333, 0.4405], ["Si", 0.5, 0.3333, 0.4405], ["Si", 0.6667, 0.6667, 0.4405], ["Si", 0.8333, 0.0, 0.4405], ["Si", 0.6667, 0.1667, 0.4405], ["Si", 0.8333, 0.5, 0.4405], ["Si", 0.0, 0.8333, 0.4405], ["Si", 0.0, 0.3333, 0.4405], ["C", 1.0, 0.5, 0.4267], ["C", 0.1667, 0.8333, 0.4267], ["C", 0.0, 0.0, 0.4267], ["C", 0.1667, 0.3333, 0.4267], ["C", 0.3333, 0.6667, 0.4267], ["C", 0.3333, 0.1667, 0.4267], ["C", 0.5, 0.5, 0.4267], ["C", 0.6667, 0.8333, 0.4267], ["C", 0.5, 1.0, 0.4267], ["C", 0.6667, 0.3333, 0.4267], ["C", 0.8333, 0.6667, 0.4267], ["C", 0.8333, 0.1667, 0.4267], ["Si", 1.0, 0.5, 0.3847], ["Si", 0.1667, 0.8333, 0.3847], ["Si", 0.0, 0.0, 0.3847], ["Si", 0.1667, 0.3333, 0.3847], ["Si", 0.3333, 0.6667, 0.3847], ["Si", 0.3333, 0.1667, 0.3847], ["Si", 0.5, 0.5, 0.3847], ["Si", 0.6667, 0.8333, 0.3847], ["Si", 0.5, 1.0, 0.3847], ["Si", 0.6667, 0.3333, 0.3847], ["Si", 0.8333, 0.6667, 0.3847], ["Si", 0.8333, 0.1667, 0.3847], ["C", 0.1667, 0.6667, 0.3707], ["C", 0.3333, 0.0, 0.3707], ["C", 0.1667, 0.1667, 0.3707], ["C", 0.3333, 0.5, 0.3707], ["C", 0.5, 0.8333, 0.3707], ["C", 0.5, 0.3333, 0.3707], ["C", 0.6667, 0.6667, 0.3707], ["C", 0.8333, 0.0, 0.3707], ["C", 0.6667, 0.1667, 0.3707], ["C", 0.8333, 0.5, 0.3707], ["C", 0.0, 0.8333, 0.3707], ["C", 0.0, 0.3333, 0.3707], ["H", 0.1667, 0.6667, 0.3469], ["H", 0.3333, 0.0, 0.3469], ["H", 0.1667, 0.1667, 0.3469], ["H", 0.3333, 0.5, 0.3469], ["H", 0.5, 0.8333, 0.3469], ["H", 0.5, 0.3333, 0.3469], ["H", 0.6667, 0.6667, 0.3469], ["H", 0.8333, 0.0, 0.3469], ["H", 0.6667, 0.1667, 0.3469], ["H", 0.8333, 0.5, 0.3469], ["H", 0.0, 0.8333, 0.3469], ["H", 0.0, 0.3333, 0.3469], ["Si", 0.0037, 0.5045, 0.9993], ["Si", 0.1674, 0.8384, 0.9994], ["Si", 0.0026, 0.0044, 0.9992], ["Si", 0.1681, 0.3376, 0.0005], ["Si", 0.3341, 0.6686, 0.9991], ["Si", 0.3349, 0.1717, 0.0006], ["Si", 0.4995, 0.5006, 0.0005], ["Si", 0.665, 0.8325, 0.9998], ["Si", 0.5021, 0.0048, 0.9995], ["Si", 0.6656, 0.3325, 0.9995], ["Si", 0.8371, 0.6687, 0.9997], ["Si", 0.8373, 0.1701, 0.0002], ["C", 0.1688, 0.6714, 0.0133], ["C", 0.3342, 0.0037, 0.0136], ["C", 0.1677, 0.1704, 0.014], ["C", 0.334, 0.5032, 0.0144], ["C", 0.4993, 0.8356, 0.0133], ["C", 0.5011, 0.3355, 0.0145], ["C", 0.6683, 0.667, 0.0135], ["C", 0.834, 0.0005, 0.0132], ["C", 0.6696, 0.1683, 0.0139], ["C", 0.8346, 0.5002, 0.0131], ["C", 0.0012, 0.8377, 0.0138], ["C", 0.0023, 0.338, 0.0141], ["Si", 0.1671, 0.6676, 0.0555], ["Si", 0.3334, 0.0005, 0.0557], ["Si", 0.1668, 0.1672, 0.0559], ["Si", 0.3333, 0.5006, 0.056], ["Si", 0.4995, 0.8337, 0.0555], ["Si", 0.5002, 0.3336, 0.056], ["Si", 0.6671, 0.6666, 0.0556], ["Si", 0.8334, 0.9998, 0.0555], ["Si", 0.6673, 0.1669, 0.0557], ["Si", 0.8335, 0.4997, 0.0554], ["Si", 0.0002, 0.8343, 0.0557], ["Si", 0.0003, 0.3344, 0.0559], ["C", 0.1667, 0.5, 0.0697], ["C", 0.3333, 0.8333, 0.0697], ["C", 0.1667, 1.0, 0.0697], ["C", 0.3333, 0.3333, 0.0697], ["C", 0.5, 0.6667, 0.0697], ["C", 0.5, 0.1667, 0.0697], ["C", 0.6667, 0.5, 0.0697], ["C", 0.8333, 0.8333, 0.0697], ["C", 0.6667, 1.0, 0.0697], ["C", 0.8333, 0.3333, 0.0697], ["C", 0.0, 0.6667, 0.0697], ["C", 0.0, 0.1667, 0.0697], ["Si", 0.1667, 0.5, 0.1118], ["Si", 0.3333, 0.8333, 0.1118], ["Si", 0.1667, 1.0, 0.1118], ["Si", 0.3333, 0.3333, 0.1118], ["Si", 0.5, 0.6667, 0.1118], ["Si", 0.5, 0.1667, 0.1118], ["Si", 0.6667, 0.5, 0.1118], ["Si", 0.8333, 0.8333, 0.1118], ["Si", 0.6667, 1.0, 0.1118], ["Si", 0.8333, 0.3333, 0.1118], ["Si", 0.0, 0.6667, 0.1118], ["Si", 0.0, 0.1667, 0.1118], ["C", 0.1667, 0.6667, 0.1257], ["C", 0.3333, 0.0, 0.1257], ["C", 0.1667, 0.1667, 0.1257], ["C", 0.3333, 0.5, 0.1257], ["C", 0.5, 0.8333, 0.1257], ["C", 0.5, 0.3333, 0.1257], ["C", 0.6667, 0.6667, 0.1257], ["C", 0.8333, 0.0, 0.1257], ["C", 0.6667, 0.1667, 0.1257], ["C", 0.8333, 0.5, 0.1257], ["C", 0.0, 0.8333, 0.1257], ["C", 0.0, 0.3333, 0.1257], ["Si", 0.1667, 0.6667, 0.1676], ["Si", 0.3333, 0.0, 0.1676], ["Si", 0.1667, 0.1667, 0.1676], ["Si", 0.3333, 0.5, 0.1676], ["Si", 0.5, 0.8333, 0.1676], ["Si", 0.5, 0.3333, 0.1676], ["Si", 0.6667, 0.6667, 0.1676], ["Si", 0.8333, 0.0, 0.1676], ["Si", 0.6667, 0.1667, 0.1676], ["Si", 0.8333, 0.5, 0.1676], ["Si", 0.0, 0.8333, 0.1676], ["Si", 0.0, 0.3333, 0.1676], ["C", 1.0, 0.5, 0.1815], ["C", 0.1667, 0.8333, 0.1815], ["C", 0.0, 0.0, 0.1815], ["C", 0.1667, 0.3333, 0.1815], ["C", 0.3333, 0.6667, 0.1815], ["C", 0.3333, 0.1667, 0.1815], ["C", 0.5, 0.5, 0.1815], ["C", 0.6667, 0.8333, 0.1815], ["C", 0.5, 1.0, 0.1815], ["C", 0.6667, 0.3333, 0.1815], ["C", 0.8333, 0.6667, 0.1815], ["C", 0.8333, 0.1667, 0.1815], ["Si", 1.0, 0.5, 0.2235], ["Si", 0.1667, 0.8333, 0.2235], ["Si", 0.0, 0.0, 0.2235], ["Si", 0.1667, 0.3333, 0.2235], ["Si", 0.3333, 0.6667, 0.2235], ["Si", 0.3333, 0.1667, 0.2235], ["Si", 0.5, 0.5, 0.2235], ["Si", 0.6667, 0.8333, 0.2235], ["Si", 0.5, 1.0, 0.2235], ["Si", 0.6667, 0.3333, 0.2235], ["Si", 0.8333, 0.6667, 0.2235], ["Si", 0.8333, 0.1667, 0.2235], ["C", 0.1667, 0.6667, 0.2375], ["C", 0.3333, 0.0, 0.2375], ["C", 0.1667, 0.1667, 0.2375], ["C", 0.3333, 0.5, 0.2375], ["C", 0.5, 0.8333, 0.2375], ["C", 0.5, 0.3333, 0.2375], ["C", 0.6667, 0.6667, 0.2375], ["C", 0.8333, 0.0, 0.2375], ["C", 0.6667, 0.1667, 0.2375], ["C", 0.8333, 0.5, 0.2375], ["C", 0.0, 0.8333, 0.2375], ["C", 0.0, 0.3333, 0.2375], ["H", 0.1667, 0.6667, 0.2612], ["H", 0.3333, 0.0, 0.2612], ["H", 0.1667, 0.1667, 0.2612], ["H", 0.3333, 0.5, 0.2612], ["H", 0.5, 0.8333, 0.2612], ["H", 0.5, 0.3333, 0.2612], ["H", 0.6667, 0.6667, 0.2612], ["H", 0.8333, 0.0, 0.2612], ["H", 0.6667, 0.1667, 0.2612], ["H", 0.8333, 0.5, 0.2612], ["H", 0.0, 0.8333, 0.2612], ["H", 0.0, 0.3333, 0.2612], ["O", 0.8362, 0.528, 0.9133], ["Ti", 0.6458, 0.9112, 0.7259], ["Ti", 0.6693, 0.6651, 0.6694], ["Ti", 0.3651, 0.3504, 0.9357], ["O", 0.8057, 0.6949, 0.7637], ["O", 0.6522, 0.4692, 0.8658], ["O", 0.6407, 0.659, 0.9157], ["O", 0.5615, 0.77, 0.7551], ["O", 0.806, 0.1534, 0.6445], ["O", 0.3156, 0.3013, 0.8589], ["Ti", 0.298, 0.0538, 0.6742], ["Ti", 0.8377, 0.9773, 0.8407], ["Y", 0.4943, 0.3445, 0.7176], ["O", 0.3358, 0.1794, 0.9636], ["O", 0.4844, 0.159, 0.6904], ["O", 0.0197, 0.0241, 0.9625], ["O", 0.9739, 0.6029, 0.7204], ["O", 0.7638, 0.8534, 0.6944], ["O", 0.6686, 0.8381, 0.6431], ["Ti", 0.6511, 0.1824, 0.6703], ["O", 0.006, 0.1407, 0.8564], ["O", 0.1256, 0.6117, 0.91], ["O", 0.4943, 0.3245, 0.9168], ["O", 0.4329, 0.997, 0.792], ["O", 0.0252, 0.5205, 0.9625], ["Ti", 0.8391, 0.3692, 0.7888], ["O", 0.4943, 0.3673, 0.8099], ["O", 0.6617, 0.5524, 0.6973], ["O", 0.6934, 0.0289, 0.8601], ["O", 0.2151, 0.3059, 0.7967], ["O", 0.3399, 0.1728, 0.6426], ["Ti", 0.5491, 0.1408, 0.7669], ["O", 0.8241, 0.9636, 0.7473], ["O", 0.484, 0.4931, 0.9644], ["O", 0.1752, 0.1817, 0.9163], ["Y", 0.3817, 0.5029, 0.8262], ["O", 0.3374, 0.501, 0.9191], ["O", 0.6383, 0.0004, 0.6868], ["Ti", 0.9969, 0.0205, 0.7263], ["O", 0.1668, 0.884, 0.6436], ["O", 0.0534, 0.333, 0.912], ["O", 0.6464, 0.1831, 0.9083], ["O", 0.3823, 0.1755, 0.756], ["O", 0.8616, 0.1755, 0.9643], ["O", 0.5052, 0.4966, 0.753], ["Y", 0.2131, 0.8403, 0.8139], ["Ti", 0.1093, 0.3599, 0.7726], ["Ti", 0.1714, 0.5066, 0.9355], ["O", 0.7732, 0.3099, 0.6969], ["O", 0.4763, 0.7387, 0.7035], ["Ti", 0.4189, 0.5882, 0.7366], ["O", 0.0119, 0.3922, 0.8031], ["O", 0.1651, 0.3394, 0.9637], ["O", 0.0046, 0.5403, 0.6461], ["O", 0.665, 0.3554, 0.7584], ["O", 0.0927, 0.4207, 0.6987], ["O", 0.6456, 0.8151, 0.9641], ["Ti", 0.1712, 0.3084, 0.6872], ["O", 0.1143, 0.2088, 0.7471], ["Ti", 0.9809, 0.6673, 0.9357], ["O", 0.9005, 0.9194, 0.8077], ["Ti", 0.7241, 0.3825, 0.8889], ["Ti", 0.6574, 0.5116, 0.7845], ["O", 0.0342, 0.8332, 0.9145], ["Y", 0.0285, 0.7114, 0.6756], ["O", 0.9684, 0.0034, 0.6437], ["O", 0.1744, 0.3309, 0.647], ["O", 0.2464, 0.0747, 0.8136], ["O", 0.3994, 0.8314, 0.8342], ["O", 0.157, 0.8431, 0.9631], ["O", 0.6919, 0.1925, 0.7983], ["Ti", 0.9406, 0.4173, 0.7163], ["Ti", 0.0638, 0.5314, 0.8698], ["O", 0.8462, 0.0479, 0.9126], ["Ti", 0.5495, 0.9975, 0.8269], ["Ti", 0.4321, 0.8392, 0.674], ["Ti", 0.9879, 0.1641, 0.9379], ["O", 0.533, 0.8478, 0.9119], ["O", 0.335, 0.0328, 0.9179], ["Ti", 0.5199, 0.6996, 0.935], ["O", 0.8293, 0.6828, 0.6458], ["O", 0.4916, 0.0031, 0.6437], ["Ti", 0.2199, 0.1457, 0.7758], ["O", 0.662, 0.3152, 0.6431], ["O", 0.2895, 0.8645, 0.689], ["O", 0.9278, 0.3378, 0.7524], ["O", 0.3454, 0.7003, 0.6452], ["O", 0.2596, 0.5348, 0.7603], ["O", 0.5007, 0.0221, 0.9635], ["O", 0.0942, 0.6743, 0.8476], ["Ti", 0.1464, 0.2778, 0.8773], ["O", 0.6143, 0.6468, 0.8033], ["O", 0.8004, 0.8283, 0.8632], ["Ti", 0.7367, 0.8282, 0.785], ["Ti", 0.6745, 0.0233, 0.8999], ["O", 0.8044, 0.5064, 0.804], ["Ti", 0.5098, 0.1655, 0.9382], ["Ti", 0.6602, 0.6445, 0.876], ["O", 0.6798, 0.9334, 0.8096], ["Ti", 0.9889, 0.7546, 0.7489], ["O", 0.9728, 0.1317, 0.6951], ["O", 0.3311, 0.6547, 0.9624], ["O", 0.3471, 0.4368, 0.7056], ["O", 0.6438, 0.3132, 0.964], ["O", 0.87, 0.3906, 0.8673], ["O", 0.4984, 0.1316, 0.8478], ["Ti", 0.1693, 0.9925, 0.9336], ["O", 0.8584, 0.6699, 0.9639], ["O", 0.2283, 0.149, 0.696], ["O", 0.0122, 0.864, 0.7105], ["O", 0.179, 0.4509, 0.8582], ["Ti", 0.4016, 0.218, 0.8359], ["O", 0.0823, 0.967, 0.7603], ["O", 0.5017, 0.6259, 0.8623], ["Ti", 0.8258, 0.0039, 0.6674], ["O", 0.5221, 0.5329, 0.6446], ["O", 0.6005, 0.0449, 0.7414], ["O", 0.0962, 0.7294, 0.7746]]}, "structure_after_r2scan": {"lattice_angstrom": [[9.228, 5.328, 0.0], [-9.228, 5.328, 0.0], [0.0, 0.0, 45.061]], "sites_fractional": [["Si", 0.9992, 0.5023, 0.6104], ["Si", 0.1663, 0.8399, 0.6078], ["Si", 0.9943, 0.9991, 0.6074], ["Si", 0.1672, 0.3305, 0.6103], ["Si", 0.3328, 0.669, 0.6086], ["Si", 0.3331, 0.1661, 0.6073], ["Si", 0.5019, 0.5033, 0.6088], ["Si", 0.6651, 0.8321, 0.6067], ["Si", 0.4971, 0.9976, 0.607], ["Si", 0.6643, 0.3298, 0.6079], ["Si", 0.8313, 0.6667, 0.6082], ["Si", 0.8285, 0.1648, 0.6077], ["C", 0.1657, 0.6694, 0.5953], ["C", 0.3333, 0.0008, 0.5933], ["C", 0.1648, 0.1653, 0.5947], ["C", 0.3318, 0.4997, 0.5959], ["C", 0.4988, 0.8324, 0.5937], ["C", 0.4994, 0.335, 0.5948], ["C", 0.6668, 0.6669, 0.5936], ["C", 0.8302, 0.0005, 0.5932], ["C", 0.664, 0.1647, 0.5934], ["C", 0.8315, 0.4993, 0.5952], ["C", 0.9971, 0.8332, 0.5942], ["C", 0.9999, 0.3335, 0.5966], ["Si", 0.1664, 0.6671, 0.5529], ["Si", 0.3333, 0.9999, 0.5519], ["Si", 0.1661, 0.1665, 0.5526], ["Si", 0.3328, 0.4996, 0.5531], ["Si", 0.4997, 0.8331, 0.552], ["Si", 0.5001, 0.3339, 0.5526], ["Si", 0.6668, 0.6665, 0.5521], ["Si", 0.8326, 0.0001, 0.5519], ["Si", 0.6662, 0.166, 0.552], ["Si", 0.833, 0.4999, 0.5528], ["Si", 0.9992, 0.833, 0.5523], ["Si", 0.0003, 0.3335, 0.5533], ["C", 0.1667, 0.5, 0.5384], ["C", 0.3333, 0.8333, 0.5384], ["C", 0.1667, 1.0, 0.5384], ["C", 0.3333, 0.3333, 0.5384], ["C", 0.5, 0.6667, 0.5384], ["C", 0.5, 0.1667, 0.5384], ["C", 0.6667, 0.5, 0.5384], ["C", 0.8333, 0.8333, 0.5384], ["C", 0.6667, 1.0, 0.5384], ["C", 0.8333, 0.3333, 0.5384], ["C", 0.0, 0.6667, 0.5384], ["C", 0.0, 0.1667, 0.5384], ["Si", 0.1667, 0.5, 0.4964], ["Si", 0.3333, 0.8333, 0.4964], ["Si", 0.1667, 1.0, 0.4964], ["Si", 0.3333, 0.3333, 0.4964], ["Si", 0.5, 0.6667, 0.4964], ["Si", 0.5, 0.1667, 0.4964], ["Si", 0.6667, 0.5, 0.4964], ["Si", 0.8333, 0.8333, 0.4964], ["Si", 0.6667, 1.0, 0.4964], ["Si", 0.8333, 0.3333, 0.4964], ["Si", 0.0, 0.6667, 0.4964], ["Si", 0.0, 0.1667, 0.4964], ["C", 0.1667, 0.6667, 0.4824], ["C", 0.3333, 0.0, 0.4824], ["C", 0.1667, 0.1667, 0.4824], ["C", 0.3333, 0.5, 0.4824], ["C", 0.5, 0.8333, 0.4824], ["C", 0.5, 0.3333, 0.4824], ["C", 0.6667, 0.6667, 0.4824], ["C", 0.8333, 0.0, 0.4824], ["C", 0.6667, 0.1667, 0.4824], ["C", 0.8333, 0.5, 0.4824], ["C", 0.0, 0.8333, 0.4824], ["C", 0.0, 0.3333, 0.4824], ["Si", 0.1667, 0.6667, 0.4405], ["Si", 0.3333, 0.0, 0.4405], ["Si", 0.1667, 0.1667, 0.4405], ["Si", 0.3333, 0.5, 0.4405], ["Si", 0.5, 0.8333, 0.4405], ["Si", 0.5, 0.3333, 0.4405], ["Si", 0.6667, 0.6667, 0.4405], ["Si", 0.8333, 0.0, 0.4405], ["Si", 0.6667, 0.1667, 0.4405], ["Si", 0.8333, 0.5, 0.4405], ["Si", 0.0, 0.8333, 0.4405], ["Si", 0.0, 0.3333, 0.4405], ["C", 1.0, 0.5, 0.4267], ["C", 0.1667, 0.8333, 0.4267], ["C", 0.0, 0.0, 0.4267], ["C", 0.1667, 0.3333, 0.4267], ["C", 0.3333, 0.6667, 0.4267], ["C", 0.3333, 0.1667, 0.4267], ["C", 0.5, 0.5, 0.4267], ["C", 0.6667, 0.8333, 0.4267], ["C", 0.5, 1.0, 0.4267], ["C", 0.6667, 0.3333, 0.4267], ["C", 0.8333, 0.6667, 0.4267], ["C", 0.8333, 0.1667, 0.4267], ["Si", 1.0, 0.5, 0.3847], ["Si", 0.1667, 0.8333, 0.3847], ["Si", 0.0, 0.0, 0.3847], ["Si", 0.1667, 0.3333, 0.3847], ["Si", 0.3333, 0.6667, 0.3847], ["Si", 0.3333, 0.1667, 0.3847], ["Si", 0.5, 0.5, 0.3847], ["Si", 0.6667, 0.8333, 0.3847], ["Si", 0.5, 1.0, 0.3847], ["Si", 0.6667, 0.3333, 0.3847], ["Si", 0.8333, 0.6667, 0.3847], ["Si", 0.8333, 0.1667, 0.3847], ["C", 0.1667, 0.6667, 0.3707], ["C", 0.3333, 0.0, 0.3707], ["C", 0.1667, 0.1667, 0.3707], ["C", 0.3333, 0.5, 0.3707], ["C", 0.5, 0.8333, 0.3707], ["C", 0.5, 0.3333, 0.3707], ["C", 0.6667, 0.6667, 0.3707], ["C", 0.8333, 0.0, 0.3707], ["C", 0.6667, 0.1667, 0.3707], ["C", 0.8333, 0.5, 0.3707], ["C", 0.0, 0.8333, 0.3707], ["C", 0.0, 0.3333, 0.3707], ["H", 0.1667, 0.6667, 0.3469], ["H", 0.3333, 0.0, 0.3469], ["H", 0.1667, 0.1667, 0.3469], ["H", 0.3333, 0.5, 0.3469], ["H", 0.5, 0.8333, 0.3469], ["H", 0.5, 0.3333, 0.3469], ["H", 0.6667, 0.6667, 0.3469], ["H", 0.8333, 0.0, 0.3469], ["H", 0.6667, 0.1667, 0.3469], ["H", 0.8333, 0.5, 0.3469], ["H", 0.0, 0.8333, 0.3469], ["H", 0.0, 0.3333, 0.3469], ["Si", 0.0039, 0.5011, 0.9995], ["Si", 0.1671, 0.8344, 0.9998], ["Si", 0.002, 0.0005, 0.9994], ["Si", 0.1677, 0.3333, 0.0009], ["Si", 0.3341, 0.6648, 0.9993], ["Si", 0.3343, 0.1674, 0.001], ["Si", 0.4997, 0.4974, 0.0008], ["Si", 0.6648, 0.8292, 0.9999], ["Si", 0.5016, 0.0008, 0.9998], ["Si", 0.665, 0.3289, 0.9995], ["Si", 0.8367, 0.6651, 0.9997], ["Si", 0.8369, 0.1668, 0.0003], ["C", 0.1689, 0.6682, 0.0134], ["C", 0.334, 0.0001, 0.0137], ["C", 0.1672, 0.1666, 0.0141], ["C", 0.3339, 0.4997, 0.0144], ["C", 0.4994, 0.8325, 0.0133], ["C", 0.5009, 0.3324, 0.0144], ["C", 0.6686, 0.6643, 0.0135], ["C", 0.8335, 0.9975, 0.0131], ["C", 0.6694, 0.1654, 0.0138], ["C", 0.8342, 0.4969, 0.013], ["C", 0.0008, 0.8341, 0.0138], ["C", 0.002, 0.3346, 0.014], ["Si", 0.1672, 0.667, 0.0555], ["Si", 0.3332, 0.9998, 0.0557], ["Si", 0.1667, 0.1666, 0.056], ["Si", 0.3331, 0.4999, 0.056], ["Si", 0.4995, 0.8331, 0.0555], ["Si", 0.5001, 0.3331, 0.056], ["Si", 0.6672, 0.6661, 0.0556], ["Si", 0.8332, 0.9992, 0.0555], ["Si", 0.6673, 0.1664, 0.0557], ["Si", 0.8333, 0.4989, 0.0554], ["Si", 1.0, 0.8337, 0.0557], ["Si", 0.0002, 0.3339, 0.0559], ["C", 0.1667, 0.5, 0.0697], ["C", 0.3333, 0.8333, 0.0697], ["C", 0.1667, 1.0, 0.0697], ["C", 0.3333, 0.3333, 0.0697], ["C", 0.5, 0.6667, 0.0697], ["C", 0.5, 0.1667, 0.0697], ["C", 0.6667, 0.5, 0.0697], ["C", 0.8333, 0.8333, 0.0697], ["C", 0.6667, 1.0, 0.0697], ["C", 0.8333, 0.3333, 0.0697], ["C", 0.0, 0.6667, 0.0697], ["C", 0.0, 0.1667, 0.0697], ["Si", 0.1667, 0.5, 0.1118], ["Si", 0.3333, 0.8333, 0.1118], ["Si", 0.1667, 1.0, 0.1118], ["Si", 0.3333, 0.3333, 0.1118], ["Si", 0.5, 0.6667, 0.1118], ["Si", 0.5, 0.1667, 0.1118], ["Si", 0.6667, 0.5, 0.1118], ["Si", 0.8333, 0.8333, 0.1118], ["Si", 0.6667, 1.0, 0.1118], ["Si", 0.8333, 0.3333, 0.1118], ["Si", 0.0, 0.6667, 0.1118], ["Si", 0.0, 0.1667, 0.1118], ["C", 0.1667, 0.6667, 0.1257], ["C", 0.3333, 0.0, 0.1257], ["C", 0.1667, 0.1667, 0.1257], ["C", 0.3333, 0.5, 0.1257], ["C", 0.5, 0.8333, 0.1257], ["C", 0.5, 0.3333, 0.1257], ["C", 0.6667, 0.6667, 0.1257], ["C", 0.8333, 0.0, 0.1257], ["C", 0.6667, 0.1667, 0.1257], ["C", 0.8333, 0.5, 0.1257], ["C", 0.0, 0.8333, 0.1257], ["C", 0.0, 0.3333, 0.1257], ["Si", 0.1667, 0.6667, 0.1676], ["Si", 0.3333, 0.0, 0.1676], ["Si", 0.1667, 0.1667, 0.1676], ["Si", 0.3333, 0.5, 0.1676], ["Si", 0.5, 0.8333, 0.1676], ["Si", 0.5, 0.3333, 0.1676], ["Si", 0.6667, 0.6667, 0.1676], ["Si", 0.8333, 0.0, 0.1676], ["Si", 0.6667, 0.1667, 0.1676], ["Si", 0.8333, 0.5, 0.1676], ["Si", 0.0, 0.8333, 0.1676], ["Si", 0.0, 0.3333, 0.1676], ["C", 1.0, 0.5, 0.1815], ["C", 0.1667, 0.8333, 0.1815], ["C", 0.0, 0.0, 0.1815], ["C", 0.1667, 0.3333, 0.1815], ["C", 0.3333, 0.6667, 0.1815], ["C", 0.3333, 0.1667, 0.1815], ["C", 0.5, 0.5, 0.1815], ["C", 0.6667, 0.8333, 0.1815], ["C", 0.5, 1.0, 0.1815], ["C", 0.6667, 0.3333, 0.1815], ["C", 0.8333, 0.6667, 0.1815], ["C", 0.8333, 0.1667, 0.1815], ["Si", 1.0, 0.5, 0.2235], ["Si", 0.1667, 0.8333, 0.2235], ["Si", 0.0, 0.0, 0.2235], ["Si", 0.1667, 0.3333, 0.2235], ["Si", 0.3333, 0.6667, 0.2235], ["Si", 0.3333, 0.1667, 0.2235], ["Si", 0.5, 0.5, 0.2235], ["Si", 0.6667, 0.8333, 0.2235], ["Si", 0.5, 1.0, 0.2235], ["Si", 0.6667, 0.3333, 0.2235], ["Si", 0.8333, 0.6667, 0.2235], ["Si", 0.8333, 0.1667, 0.2235], ["C", 0.1667, 0.6667, 0.2375], ["C", 0.3333, 0.0, 0.2375], ["C", 0.1667, 0.1667, 0.2375], ["C", 0.3333, 0.5, 0.2375], ["C", 0.5, 0.8333, 0.2375], ["C", 0.5, 0.3333, 0.2375], ["C", 0.6667, 0.6667, 0.2375], ["C", 0.8333, 0.0, 0.2375], ["C", 0.6667, 0.1667, 0.2375], ["C", 0.8333, 0.5, 0.2375], ["C", 0.0, 0.8333, 0.2375], ["C", 0.0, 0.3333, 0.2375], ["H", 0.1667, 0.6667, 0.2612], ["H", 0.3333, 0.0, 0.2612], ["H", 0.1667, 0.1667, 0.2612], ["H", 0.3333, 0.5, 0.2612], ["H", 0.5, 0.8333, 0.2612], ["H", 0.5, 0.3333, 0.2612], ["H", 0.6667, 0.6667, 0.2612], ["H", 0.8333, 0.0, 0.2612], ["H", 0.6667, 0.1667, 0.2612], ["H", 0.8333, 0.5, 0.2612], ["H", 0.0, 0.8333, 0.2612], ["H", 0.0, 0.3333, 0.2612], ["O", 0.8457, 0.5163, 0.9137], ["Ti", 0.6488, 0.8769, 0.7255], ["Ti", 0.6704, 0.6549, 0.6691], ["Ti", 0.3641, 0.3412, 0.9367], ["O", 0.8101, 0.6555, 0.7645], ["O", 0.6625, 0.4456, 0.8665], ["O", 0.6448, 0.6456, 0.9167], ["O", 0.5666, 0.7312, 0.7539], ["O", 0.8052, 0.1454, 0.6446], ["O", 0.3087, 0.2586, 0.858], ["Ti", 0.2946, 0.0295, 0.6733], ["Ti", 0.8373, 0.9445, 0.8402], ["Y", 0.5412, 0.3334, 0.7186], ["O", 0.3351, 0.1714, 0.9639], ["O", 0.4811, 0.1397, 0.6901], ["O", 0.0182, 0.0179, 0.9626], ["O", 0.983, 0.5736, 0.7197], ["O", 0.7764, 0.8459, 0.6946], ["O", 0.6685, 0.8285, 0.6434], ["Ti", 0.6488, 0.1662, 0.6698], ["O", 0.0019, 0.1084, 0.8569], ["O", 0.1345, 0.6009, 0.9099], ["O", 0.4909, 0.316, 0.9176], ["O", 0.4299, 0.9514, 0.7908], ["O", 0.0267, 0.5159, 0.9627], ["Ti", 0.8416, 0.3256, 0.7887], ["O", 0.5004, 0.327, 0.8109], ["O", 0.6728, 0.5476, 0.6975], ["O", 0.6909, 0.997, 0.8588], ["O", 0.2287, 0.2745, 0.7948], ["O", 0.3348, 0.1578, 0.6434], ["Ti", 0.5466, 0.1005, 0.767], ["O", 0.8247, 0.9282, 0.7477], ["O", 0.486, 0.4891, 0.9646], ["O", 0.1734, 0.1676, 0.9165], ["Y", 0.3872, 0.4667, 0.8266], ["O", 0.341, 0.4942, 0.9198], ["O", 0.6394, 0.9831, 0.6868], ["Ti", 0.9898, 0.9804, 0.7229], ["O", 0.1652, 0.8651, 0.644], ["O", 0.0577, 0.3227, 0.9118], ["O", 0.6437, 0.1676, 0.9082], ["O", 0.3877, 0.1418, 0.7544], ["O", 0.8615, 0.1718, 0.9642], ["O", 0.5129, 0.462, 0.7537], ["Y", 0.2147, 0.8038, 0.8144], ["Ti", 0.1154, 0.3209, 0.7713], ["Ti", 0.1754, 0.4981, 0.9364], ["O", 0.7664, 0.2922, 0.6982], ["O", 0.4862, 0.7113, 0.7017], ["Ti", 0.4257, 0.5493, 0.7353], ["O", 0.0095, 0.3367, 0.8026], ["O", 0.1648, 0.3313, 0.9639], ["O", 0.0006, 0.5174, 0.646], ["O", 0.6691, 0.3197, 0.7591], ["O", 0.1042, 0.3952, 0.6992], ["O", 0.6462, 0.8093, 0.9642], ["Ti", 0.1772, 0.2808, 0.6863], ["O", 0.1089, 0.1705, 0.7468], ["Ti", 0.9841, 0.6601, 0.9369], ["O", 0.9032, 0.8866, 0.8074], ["Ti", 0.7393, 0.3664, 0.8899], ["Ti", 0.6627, 0.4737, 0.7862], ["O", 0.0363, 0.8234, 0.9145], ["Y", 0.0246, 0.6861, 0.6747], ["O", 0.9685, 0.9968, 0.6434], ["O", 0.1765, 0.317, 0.6469], ["O", 0.2412, 0.0357, 0.8107], ["O", 0.399, 0.7766, 0.8315], ["O", 0.1568, 0.8362, 0.9633], ["O", 0.6882, 0.1508, 0.7984], ["Ti", 0.9466, 0.3887, 0.7152], ["Ti", 0.0734, 0.5034, 0.8716], ["O", 0.8432, 0.0376, 0.9127], ["Ti", 0.5446, 0.9483, 0.8256], ["Ti", 0.4386, 0.8219, 0.6737], ["Ti", 0.9849, 0.1563, 0.9383], ["O", 0.533, 0.8323, 0.9113], ["O", 0.335, 0.024, 0.9182], ["Ti", 0.5231, 0.687, 0.9356], ["O", 0.8302, 0.673, 0.6456], ["O", 0.4916, 0.991, 0.6438], ["Ti", 0.2226, 0.1104, 0.7728], ["O", 0.66, 0.3042, 0.6438], ["O", 0.2955, 0.8453, 0.6889], ["O", 0.9336, 0.3127, 0.7515], ["O", 0.3454, 0.6873, 0.6448], ["O", 0.2662, 0.4966, 0.7581], ["O", 0.4998, 0.0142, 0.9637], ["O", 0.0972, 0.6398, 0.848], ["Ti", 0.1457, 0.2468, 0.877], ["O", 0.6193, 0.6093, 0.8038], ["O", 0.8032, 0.7985, 0.8631], ["Ti", 0.7415, 0.7912, 0.7843], ["Ti", 0.6713, 0.0062, 0.8988], ["O", 0.8106, 0.4642, 0.8046], ["Ti", 0.51, 0.1567, 0.9387], ["Ti", 0.6651, 0.6171, 0.8776], ["O", 0.6792, 0.8923, 0.8089], ["Ti", 0.9926, 0.7207, 0.7488], ["O", 0.9679, 0.1145, 0.6957], ["O", 0.3321, 0.648, 0.9625], ["O", 0.3563, 0.3928, 0.7052], ["O", 0.6434, 0.3063, 0.9638], ["O", 0.8797, 0.3638, 0.8687], ["O", 0.4698, 0.0664, 0.8462], ["Ti", 0.1689, 0.9836, 0.9338], ["O", 0.8588, 0.6634, 0.9638], ["O", 0.1928, 0.0928, 0.6947], ["O", 0.9954, 0.8182, 0.7099], ["O", 0.1854, 0.4212, 0.8581], ["Ti", 0.391, 0.171, 0.8346], ["O", 0.0826, 0.931, 0.7572], ["O", 0.5051, 0.59, 0.863], ["Ti", 0.8283, 0.9981, 0.667], ["O", 0.5237, 0.5231, 0.6449], ["O", 0.6023, 0.0093, 0.7416], ["O", 0.0979, 0.695, 0.7751]]}, "definitions": "The barrier for holes is the channel's valence edge less the insulator's, and that for electrons is the insulator's conduction edge less the channel's. By our own rule, the glass's valence edge passes over one filled level for every 20 anions, which in oxides usually puts it 0.2 to 0.7 eV under the highest, and with nitrogen can put it further. Its conduction edge passes over up to as many empty levels that are spread over fewer than ten atoms.", "run_times": ["r²SCAN and HSE06 on the channel's crystal (8 atoms): 8 s on 16 vCPUs (Intel Xeon).", "melt, quench and vibrations of the glass with PET-MAD, 6 runs (106 atoms): 1,101 to 1,842 s each on 4 vCPUs (AMD EPYC, Intel Xeon).", "r²SCAN relaxation of the glass in the DFT code, 6 runs (106 atoms): 194 to 820 s each on 16 vCPUs (Intel Xeon).", "levels of the glass in the DFT code, once with HSE06 and twice with dielectric-dependent PBE0, 6 runs (106 atoms): 251 to 844 s each on 16 vCPUs (AMD EPYC, Intel Xeon).", "melt and quench of the insulator on the channel with PET-MAD, 10 runs (286 atoms): 835 to 1,881 s each on 16 vCPUs (AMD EPYC, Intel Xeon).", "r²SCAN relaxation of the stack in the DFT code, 10 runs (382 atoms): 216 to 406 s each on 16 vCPUs (AMD EPYC, Intel Xeon)."]}